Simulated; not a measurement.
{"formula": "NpTaO4", "space_group": "P2/c", "property": "electric field gradients and quadrupole couplings", "method": {"name": "r²SCAN+U (U = 1 eV on Np)", "program": "dft", "known_error": "In our tests on 74 crystals, none a known magnet or with a U, 83 quadrupole couplings lay typically 10% from the measured ones, but small ones can be far off, and in four salts with nearly degenerate d orbitals Fe's Mössbauer splittings were mostly 1.6 to 3 times too large."}, "notes": ["The gradients are for atoms at rest. Vzz is the tensor's principal value of largest size. A coupling is the size of eQVzz/h, for the isotope's tabulated quadrupole moment Q (Stone, IAEA, INDC(NDS)-0833, 2021). A site's number counts its element's sites in the structure's order.", "Spin–orbit coupling is left out, which can move the gradients at and beside Np and Ta. In our tests it moved some heavy elements' by next to nothing, and Bi's in Bi₂Se₃ by over half.", "The gradients are those of the magnetic state, whose order, uneven filling of the orbitals or slight distortion can give a site a gradient or an asymmetry that the structure's symmetry forbids. Where it makes a site's atoms differ, the largest is given. An NQR line leaves out the hyperfine field of that order, which would split it.", "The remaining notes are on the crystal's structure and ground state.", "The ground state's moments on neptunium are the spins alone, without the orbital moments that spin–orbit coupling brings. The real moments on neptunium, and their order, may be quite different, or they may vanish.", "With spin–orbit coupling a gap in r²SCAN+U is usually too narrow, so it needn't be nearer the real one than the gap without.", "r²SCAN+U can choose the wrong magnetic order, or give one to a crystal that really has none."], "caution": "Some of these results are doubtful; see the notes after them.", "values": {"sites": {"Np": {"Vzz_1e21_V_per_m2": null}, "Ta": {"Vzz_1e21_V_per_m2": -24.4, "asymmetry": 0.29, "isotope": "181Ta", "quadrupole_coupling_size_MHz": 1874, "highest_NQR_line_MHz": 398}, "O1": {"Vzz_1e21_V_per_m2": -1.15, "asymmetry": 0.44, "Vzz_axis": "at 79° to its shortest bond (to Ta)", "isotope": "17O", "quadrupole_coupling_size_MHz": 0.71, "highest_NQR_line_MHz": 0.206}, "O2": {"Vzz_1e21_V_per_m2": -1.84, "asymmetry": 0.95, "Vzz_axis": "at 76° to its shortest bond (to Ta)", "isotope": "17O", "quadrupole_coupling_size_MHz": 1.14, "highest_NQR_line_MHz": 0.304}}}, "structure": {"cell": {"a": 5.273, "b": 5.636, "c": 5.459, "beta": 97.13}, "sites": [["Np", "2e", 0, 0.2293, 0.25], ["Ta", "2f", 0.5, 0.681, 0.25], ["O", "4g", 0.2571, 0.0962, 0.6149], ["O", "4g", 0.2784, 0.4358, 0.9962]], "relaxed_in": "r²SCAN+U (U = 1 eV on Np)", "starting_structure": "a calculated one from the Open Quantum Materials Database"}, "ground_state": {"method": "r²SCAN+U", "program": "dft", "energy_above_hull_meV_per_atom": 0, "magnetic_order": "antiferromagnetic"}, "notes_on_the_results": {"notes": ["In 10²¹ V/m², Vzz comes out as −17.9 (asymmetry 0.16) at Np. That isn't given as a value, since the f shell may be partly filled, and this calculation can't be relied on for which of its orbitals are filled.", "By Löwdin's projections, O1's p orbital along the axis of Vzz holds 1.66 electrons, and the two across it 1.62 each on average; O2's p orbital along the axis of Vzz holds 1.68 electrons, and the two across it 1.65 each on average. These counts move charge from anions to cations, so they compare only between sites with like neighbours, and to about 0.03 electron. In our tests an imbalance of under 0.2 electron followed the gradient poorly.", "Where the asymmetry is near 1, Vzz's sign and axis say little.", "The remaining notes are on the crystal's structure and ground state.", "The electrons with a U may settle in several states, and this is the lowest that a search found in this cell."]}, "run_times": {"this_property": ["r²SCAN+U single point with electric field gradients (12 atoms, 224 k-points, spin-polarised): 54 s on 16 vCPUs (Intel Xeon).", "r²SCAN+U single point (12 atoms, 224 k-points, spin-polarised): 71 s on 16 vCPUs (Intel Xeon).", "Together these used 33 vCPU-minutes."]}}